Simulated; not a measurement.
{"formula": "La2RhIrP2O2", "space_group": "P-4m2", "property": "Mössbauer parameters", "of": {"nucleus": "193Ir"}, "method": {"name": "r²SCAN", "program": "dft", "known_error": "In our tests its isomer shifts missed 7 measured ones by 0.12 mm/s on average, of a range of 2.5, but none was in an alloy."}, "notes": ["The parameters are for atoms at rest. They are calculated with harder PAW data than usual. Velocities are for the γ ray of 73 keV.", "The isomer shift is against Ir metal, from the density at the nucleus by a straight line that is fitted to the measured shifts of 7 sites. So few sites make the known error itself unsure, and five of them are complex ions, which we calculated in salts of our own choice. We have compared this nucleus's splitting with measurement in only one oxide, where they agreed.", "Spin–orbit coupling is left out, which can move the gradients at and beside Ir. In our tests it moved some heavy elements' by next to nothing, and Bi's in Bi₂Se₃ by over half."], "caution": "Some of these results are doubtful; see the notes after them.", "structure": {"cell": {"a": 4.019, "c": 8.619}, "sites": [["La", "2g", 0, 0.5, 0.3554], ["Rh", "1a", 0, 0, 0], ["Ir", "1b", 0.5, 0.5, 0], ["P", "2g", 0, 0.5, 0.8565], ["O", "1c", 0.5, 0.5, 0.5], ["O", "1d", 0, 0, 0.5]], "relaxed_in": "r²SCAN", "starting_structure": "a calculated one from the Open Quantum Materials Database"}, "values": {"sites": {"Ir": {"isomer_shift_mm_per_s": -0.25, "quadrupole_splitting_mm_per_s": null}}}, "ground_state": {"method": "r²SCAN", "program": "dft", "energy_above_hull_meV_per_atom": 0, "magnetic_order": "none"}, "notes_on_the_results": {"notes": ["At Ir the quadrupole splitting comes out as 0.63 mm/s in size. That isn't given as a value, since a coarser mesh of k-points changes it by 0.24 mm/s."]}, "run_times": {"this_property": ["r²SCAN single point with electric field gradients (8 atoms, 2,800 k-points, 800 eV cutoff): 48 s on 16 vCPUs (AMD EPYC).", "r²SCAN single point with electric field gradients (8 atoms, 1,280 k-points, 800 eV cutoff): 1.7 min on 4 vCPUs (AMD EPYC).", "Together these used 20 vCPU-minutes."]}}